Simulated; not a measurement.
{"formula": "Ba2Pd3ZnSn4", "space_group": "P-4m2", "property": "orbital make-up of the electronic states", "method": {"name": "r²SCAN, with Löwdin's projections of the states", "program": "our DFT code", "known_error": "In our tests on 61 crystals, our DFT code and VASP agreed within 0.05 eV on a centre and 1 point on a share nine times in ten, but another choice of orbitals often changes a share by 10 to 60% of itself, and typically moves a centre by 0.1 eV, or by 0.3 for an early metal's d and 0.7 for a metal's p."}, "notes": ["Our DFT code projects the states on free atoms' orbitals, made orthogonal by Löwdin's method, and our own script averages over energy, so counts and shares are approximate.", "A shell's centre is the mean energy of the middle 80% of its filled states, over all its element's atoms, and its marks are the means around their 10% and 90% points. Its count includes its share of the bonds, so a formally empty shell has one too.", "In our tests against measurement (in arXiv:1505.05245 and arXiv:2007.11150), r²SCAN put the d states of Zn and Cd 1.6 to 3.2 eV too high.", "Energies are from the Fermi level, and states are counted down to −12 eV, or −17 for Ba 5p, Zn 3d, Sn 5s and Sn 5p. A shell may have gaps between its marks, so its centre is a mean and needn't be a level. Weight in a distant band can pull a mark far out, and the centre too.", "Densities of states are of both spins, and are converged to about 5%, except beside narrow peaks and in dips. Those at the Fermi level are averaged over about 0.1 eV, so beside a steep edge they take in its tail.", "The rest of the states lies in shells that aren't named, such as most elements' outer s, or in no orbital, as between the atoms. Most metals' empty p shells aren't projected on, so their neighbours' counts and shares take in part of that weight.", "The empty d shell of Ba is projected on for the shares, and not for the counts.", "The d shell of Ba is wide enough to take in part of the neighbours' states, so its weight at the Fermi level can be too high.", "These states are calculated without spin–orbit coupling, which would split Ba 5p and Sn 5p."], "structure": {"cell": {"a": 4.73, "c": 11.019}, "sites": [["Ba", "2g", 0, 0.5, 0.2458], ["Pd", "1a", 0, 0, 0], ["Pd", "2g", 0, 0.5, 0.6246], ["Zn", "1b", 0.5, 0.5, 0], ["Sn", "1c", 0.5, 0.5, 0.5], ["Sn", "1d", 0, 0, 0.5], ["Sn", "2g", 0, 0.5, 0.8734]], "relaxed_in": "r²SCAN", "starting_structure": "a calculated one from the Alexandria database"}, "values": {"filled_shells": {"Ba 5p": {"electrons_per_atom": 6.0, "centre_eV": -13.43, "lower_mark_eV": -13.5, "upper_mark_eV": -12.7}, "Pd 4d": {"electrons_per_atom": 9.4, "centre_eV": -3.07, "lower_mark_eV": -4.2, "upper_mark_eV": -1.8}, "Zn 3d": {"electrons_per_atom": 10.0, "centre_eV": -7.44, "lower_mark_eV": -7.9, "upper_mark_eV": -7.0}, "Sn 5s": {"electrons_per_atom": 1.6, "centre_eV": -7.28, "lower_mark_eV": -8.9, "upper_mark_eV": -2.2}, "Sn 5p": {"electrons_per_atom": 3.1, "centre_eV": -2.45, "lower_mark_eV": -5.7, "upper_mark_eV": -0.4}}, "states_at_the_fermi_level_per_eV_per_atom": 0.47, "mean_states_per_eV_per_atom_in_ranges_from_the_fermi_level": {"−1.5 to 0 eV": 0.55, "−0.3 to 0 eV": 0.51, "0 to 0.3 eV": 0.45, "0 to 1.5 eV": 0.37}, "shares_at_the_fermi_level_percent": {"Sn 5p": 50, "Ba 5d": 22, "Pd 4d": 16, "Sn 5s": 4, "the rest": 8}, "states_at_the_fermi_level_per_eV_per_atom_of_its_element": {"Ba 5d": 0.51, "Pd 4d": 0.25, "Zn 3d": 0.011, "Sn 5s": 0.049, "Sn 5p": 0.58}}, "ground_state": {"method": "r²SCAN", "program": "our DFT code", "energy_above_hull_meV_per_atom": 40, "magnetic_order": "none"}, "notes_on_the_results": {"notes": ["Within 1.5 eV of the Fermi level the density of states, per eV and atom and averaged over about 0.1 eV, is highest (0.62) at −0.50 eV. Within 1.5 eV of the Fermi level it is lowest (0.22) at +1.40 eV."]}, "run_times": {"this_property": ["Our DFT code, r²SCAN single point with density of states, 2 runs (10 atoms, 256 k-points, 1,176-point k-mesh for the density of states): 41 to 49 s each on 16 vCPUs (AMD EPYC).", "Of these, the runs added for the analysis of the shells (methods run: r²SCAN) used 11 vCPU-minutes.", "Of these, the runs added for the analysis of the Fermi level (methods run: r²SCAN) used 13 vCPU-minutes.", "A calculation may also rest on runs that weren't added for it."]}}